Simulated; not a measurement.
{"series": "Wet etching of B(OH)₂–NHSiH₃, with 3 further water molecules", "what_changes": "the etchant", "about": "These values are gathered from the members' own records, and the series may have further members that aren't given here. A pair of members is compared in the methods that have both. The methods disagree on it if two put it in opposite orders, each by more than any stated margin, and it's otherwise too close to tell if one is within that margin. Signs are counted likewise. A percentage is null where the mean size is within the margin. Agreement between methods doesn't show that they're right.", "quantities": [{"quantity": "the free-energy barrier at 25 °C, in kJ/mol, as the largest rise from the separate reactants, their complex or an intermediate", "methods_and_checks": ["Each cluster is a free molecule, whose name gives the bond that breaks after a dash, or as atoms 1 and 2 of its SMILES, and one step's rate isn't a film's etch rate. The functionals' values are def2-TZVPD single points by PySCF 2.15.1, in SMD water unless another continuum is named, on B3LYP-D4's structures, which a learned potential proposed, and with B3LYP-D4's vibrations. Any CCSD(T) is Psi4 1.11's DLPNO, with MP2's correction to the basis limit and ωB97M-V's solvation. The separate reactants are the cluster alone, and the etchant with its waters, each at 1 mol/L but for water, which is pure. Every method's barrier is along the path whose top is the lowest found by ωB97M-V, though it may start from a minimum beside that path, and every method's highest free energy is on that same path, which needn't be the lowest by the other methods. These calculations missed their check against measurements. ωB97M-V's barriers are 13 kJ/mol (17%) off on average for molecules in water, and order 49 of 53 clearly different pairs rightly, but its differences are about as far off as the measured ones are large. Against films' etch rates it's 27 kJ/mol (30%) off for Si, Ge and their compounds, and 44 (54%) too low for metals' oxides. It orders only 24 of 35 clear pairs of films rightly, and wrongly makes nitride faster than silica in dilute HF, and Ge slower than Si in H₂O₂.", {"for": ["OH⁻", "H₃O⁺ (hydrolysis)", "water, helped by H₃PO₄"], "about": "Water's own path also runs in such a bath, so a barrier above water's doesn't mean that this etchant slows the step."}, {"for": ["HF with H₃O⁺"], "about": "The etchant's parts start together, and the cost of bringing them together from a dilute bath is left out."}], "members": [{"member": "water", "note": "Associative.", "ωB97M-V": 85.6, "PBE0-D3(BJ)": 72.0, "r²SCAN-D4": 64.1, "LC-ωPBE-D3(BJ)": 76.7, "CCSD(T)": 96.1, "ωB97M-V in C-PCM": 90.6}, {"member": "OH⁻", "note": "Associative.", "ωB97M-V": 58.0, "PBE0-D3(BJ)": 58.8, "r²SCAN-D4": 55.4, "LC-ωPBE-D3(BJ)": 60.8, "CCSD(T)": 64.5, "ωB97M-V in C-PCM": 59.4}, {"member": "H₃O⁺ (hydrolysis)", "note": "Associative.", "ωB97M-V": 48.4, "PBE0-D3(BJ)": 53.9, "r²SCAN-D4": 51.2, "LC-ωPBE-D3(BJ)": 55.0, "CCSD(T)": 49.6, "ωB97M-V in C-PCM": 48.4}, {"member": "HF", "note": "Associative.", "ωB97M-V": 72.1, "PBE0-D3(BJ)": 73.7, "r²SCAN-D4": 66.4, "LC-ωPBE-D3(BJ)": 72.7, "CCSD(T)": 82.3, "ωB97M-V in C-PCM": 80.4}, {"member": "F⁻", "note": "Associative.", "ωB97M-V": 72.5, "PBE0-D3(BJ)": 69.1, "r²SCAN-D4": 59.7, "LC-ωPBE-D3(BJ)": 73.8, "CCSD(T)": 79.1, "ωB97M-V in C-PCM": 75.4}, {"member": "HF₂⁻", "note": "Associative.", "ωB97M-V": 76.8, "PBE0-D3(BJ)": 78.4, "r²SCAN-D4": 68.1, "LC-ωPBE-D3(BJ)": 83.7, "CCSD(T)": 85.4, "ωB97M-V in C-PCM": 75.7}, {"member": "HF with H₃O⁺", "note": "Associative. Its zero leaves out the coming together of HF and H₃O⁺ from a dilute bath, whose free energy is +21 kJ/mol by ωB97M-V at 1 mol/L, from three waters round each.", "ωB97M-V": 33.6, "PBE0-D3(BJ)": 41.0, "r²SCAN-D4": 36.9, "LC-ωPBE-D3(BJ)": 40.4, "CCSD(T)": 38.2, "ωB97M-V in C-PCM": 34.7}, {"member": "H₃PO₄", "note": "Associative.", "ωB97M-V": 51.9, "PBE0-D3(BJ)": 50.8, "r²SCAN-D4": 47.0, "LC-ωPBE-D3(BJ)": 51.4, "ωB97M-V in C-PCM": 53.8}, {"member": "water, helped by H₃PO₄", "note": "Associative. Its record lists a doubt.", "ωB97M-V": 60.7, "PBE0-D3(BJ)": 59.8, "r²SCAN-D4": 58.4, "LC-ωPBE-D3(BJ)": 61.3}]}, {"quantity": "the path's highest free energy above the separate reactants at 25 °C, in kJ/mol", "methods_and_checks": ["Each cluster is a free molecule, whose name gives the bond that breaks after a dash, or as atoms 1 and 2 of its SMILES, and one step's rate isn't a film's etch rate. The functionals' values are def2-TZVPD single points by PySCF 2.15.1, in SMD water unless another continuum is named, on B3LYP-D4's structures, which a learned potential proposed, and with B3LYP-D4's vibrations. Any CCSD(T) is Psi4 1.11's DLPNO, with MP2's correction to the basis limit and ωB97M-V's solvation. The separate reactants are the cluster alone, and the etchant with its waters, each at 1 mol/L but for water, which is pure. Every method's barrier is along the path whose top is the lowest found by ωB97M-V, though it may start from a minimum beside that path, and every method's highest free energy is on that same path, which needn't be the lowest by the other methods. These calculations missed their check against measurements. ωB97M-V's barriers are 13 kJ/mol (17%) off on average for molecules in water, and order 49 of 53 clearly different pairs rightly, but its differences are about as far off as the measured ones are large. Against films' etch rates it's 27 kJ/mol (30%) off for Si, Ge and their compounds, and 44 (54%) too low for metals' oxides. It orders only 24 of 35 clear pairs of films rightly, and wrongly makes nitride faster than silica in dilute HF, and Ge slower than Si in H₂O₂.", {"for": ["OH⁻", "H₃O⁺ (hydrolysis)", "water, helped by H₃PO₄"], "about": "Water's own path also runs in such a bath, so a barrier above water's doesn't mean that this etchant slows the step."}, {"for": ["HF with H₃O⁺"], "about": "The etchant's parts start together, and the cost of bringing them together from a dilute bath is left out."}], "members": [{"member": "water", "ωB97M-V": 85.6, "PBE0-D3(BJ)": 72.0, "r²SCAN-D4": 64.1, "LC-ωPBE-D3(BJ)": 76.7, "CCSD(T)": 96.1, "ωB97M-V in C-PCM": 90.6}, {"member": "OH⁻", "ωB97M-V": 58.0, "PBE0-D3(BJ)": 58.8, "r²SCAN-D4": 52.0, "LC-ωPBE-D3(BJ)": 60.8, "CCSD(T)": 64.5, "ωB97M-V in C-PCM": 56.1}, {"member": "H₃O⁺ (hydrolysis)", "ωB97M-V": 48.4, "PBE0-D3(BJ)": 53.9, "r²SCAN-D4": 51.2, "LC-ωPBE-D3(BJ)": 55.0, "CCSD(T)": 49.6, "ωB97M-V in C-PCM": 48.4}, {"member": "HF", "ωB97M-V": 72.1, "PBE0-D3(BJ)": 73.7, "r²SCAN-D4": 66.4, "LC-ωPBE-D3(BJ)": 72.7, "CCSD(T)": 82.3, "ωB97M-V in C-PCM": 80.4}, {"member": "F⁻", "ωB97M-V": 72.5, "PBE0-D3(BJ)": 69.1, "r²SCAN-D4": 59.7, "LC-ωPBE-D3(BJ)": 73.8, "CCSD(T)": 79.1, "ωB97M-V in C-PCM": 75.4}, {"member": "HF₂⁻", "ωB97M-V": 76.8, "PBE0-D3(BJ)": 78.4, "r²SCAN-D4": 68.1, "LC-ωPBE-D3(BJ)": 83.7, "CCSD(T)": 85.4, "ωB97M-V in C-PCM": 75.7}, {"member": "HF with H₃O⁺", "ωB97M-V": 33.6, "PBE0-D3(BJ)": 41.0, "r²SCAN-D4": 36.9, "LC-ωPBE-D3(BJ)": 40.4, "CCSD(T)": 38.2, "ωB97M-V in C-PCM": 34.7}, {"member": "H₃PO₄", "ωB97M-V": 51.9, "PBE0-D3(BJ)": 50.8, "r²SCAN-D4": 47.0, "LC-ωPBE-D3(BJ)": 51.4, "ωB97M-V in C-PCM": 53.8}, {"member": "water, helped by H₃PO₄", "ωB97M-V": 60.7, "PBE0-D3(BJ)": 59.8, "r²SCAN-D4": 58.4, "LC-ωPBE-D3(BJ)": 61.3}]}, {"quantity": "the free energy of the whole reaction with the neutral reagent, between separate molecules with no explicit water at 25 °C, in kJ/mol", "methods_and_checks": ["Each cluster is a free molecule, whose name gives the bond that breaks after a dash, or as atoms 1 and 2 of its SMILES, and one step's rate isn't a film's etch rate. The functionals' values are def2-TZVPD single points by PySCF 2.15.1, in SMD water unless another continuum is named, on B3LYP-D4's structures, which a learned potential proposed, and with B3LYP-D4's vibrations. Any CCSD(T) is Psi4 1.11's DLPNO, with MP2's correction to the basis limit and ωB97M-V's solvation. The separate reactants are the cluster alone, and the etchant with its waters, each at 1 mol/L but for water, which is pure.", "Against eight measured equilibria, ωB97M-V's net reactions are 28 kJ/mol (109%) too favourable for the four in which HF replaces a borate's OH, and 6 (47%) off on average for the rest.", {"for": ["HF"], "about": "Against the NBS tables (Wagman et al., J. Phys. Chem. Ref. Data 11, Suppl. 2, 1982), ωB97M-V in SMD hydrates a lone HF 14 kJ/mol (43%) too weakly, and a water 4 kJ/mol (16%) too strongly, which by itself makes the side with HF too high."}], "members": [{"member": "water", "ωB97M-V": -26.4, "PBE0-D3(BJ)": -25.3, "r²SCAN-D4": -28.5, "LC-ωPBE-D3(BJ)": -24.4, "CCSD(T)": -24.3, "ωB97M-V in C-PCM": -29.8}, {"member": "HF", "ωB97M-V": -40.6, "PBE0-D3(BJ)": -38.4, "r²SCAN-D4": -44.7, "LC-ωPBE-D3(BJ)": -37.2, "CCSD(T)": -38.1, "ωB97M-V in C-PCM": -41.1}, {"member": "H₃PO₄", "ωB97M-V": -9.1, "PBE0-D3(BJ)": -6.6, "r²SCAN-D4": -9.9, "LC-ωPBE-D3(BJ)": -6.3, "CCSD(T)": -8.1, "ωB97M-V in C-PCM": -12.3}], "agreement": {"margin": 4.0, "all methods": {"on_each_member's_sign": {"agree": 3, "disagree": 0}, "on_each_pair's_order": {"agree": 3, "disagree": 0}}, "PBE0-D3(BJ) against ωB97M-V": {"on_each_member's_sign": {"agree": 3, "disagree": 0}, "on_each_pair's_order": {"agree": 3, "disagree": 0}, "mean_difference": 1.93, "mean_absolute_difference_as_percent_of_the_mean_size": 7.6, "mean_absolute_difference_in_changes_between_members_as_percent_of_their_mean_size": 4.4}, "r²SCAN-D4 against ωB97M-V": {"on_each_member's_sign": {"agree": 3, "disagree": 0}, "on_each_pair's_order": {"agree": 3, "disagree": 0}, "mean_difference": -2.33, "mean_absolute_difference_as_percent_of_the_mean_size": 9.2, "mean_absolute_difference_in_changes_between_members_as_percent_of_their_mean_size": 10.5}, "LC-ωPBE-D3(BJ) against ωB97M-V": {"on_each_member's_sign": {"agree": 3, "disagree": 0}, "on_each_pair's_order": {"agree": 3, "disagree": 0}, "mean_difference": 2.73, "mean_absolute_difference_as_percent_of_the_mean_size": 10.8, "mean_absolute_difference_in_changes_between_members_as_percent_of_their_mean_size": 4.4}, "CCSD(T) against ωB97M-V": {"on_each_member's_sign": {"agree": 3, "disagree": 0}, "on_each_pair's_order": {"agree": 3, "disagree": 0}, "mean_difference": 1.87, "mean_absolute_difference_as_percent_of_the_mean_size": 7.4, "mean_absolute_difference_in_changes_between_members_as_percent_of_their_mean_size": 4.8}, "ωB97M-V in C-PCM against ωB97M-V": {"on_each_member's_sign": {"agree": 3, "disagree": 0}, "on_each_pair's_order": {"agree": 3, "disagree": 0}, "mean_difference": -2.37, "mean_absolute_difference_as_percent_of_the_mean_size": 9.3, "mean_absolute_difference_in_changes_between_members_as_percent_of_their_mean_size": 9.2}}}]}